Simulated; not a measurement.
{"formula": "Zr4Se5S", "space_group": "C2/m", "property": "Bader charges", "method": {"name": "r²SCAN, with Bader's analysis of the density", "program": "our DFT code", "known_error": "In our tests on over 100 crystals, our DFT code's and VASP's mean charges of an element differed by 0.01 e in the median, and by about 0.3 e at most, in perchlorates, where our DFT code's match a calculation with all the electrons."}, "notes": ["Sites are numbered by element in the order of the structure's list, and are given only where an element's atoms differ by 0.05 e or more.", "A Bader charge is not an oxidation state: in a salt it's usually smaller, and in an alloy it also counts how the atoms share the space.", "Our own script averages the atoms' charges, and gives any maximum of the density on a bond between two like atoms of a non-metal or metalloid to those atoms.", "Electrons between the atoms, as in an electride, count as an atom's unless the density has a maximum there."], "structure": {"cell": {"a": 16.512, "b": 3.777, "c": 7.512, "beta": 102.34}, "sites": [["Zr", "4i", 0.1565, 0, 0.5796], ["Zr", "4i", 0.5001, 0, 0.7293], ["Se", "2a", 0, 0, 0], ["Se", "4i", 0.3291, 0, 0.6763], ["Se", "4i", 0.3345, 0, 0.166], ["S", "2c", 0, 0, 0.5]], "relaxed_in": "r²SCAN", "starting_structure": "a calculated one from the Alexandria database"}, "values": {"mean_charges_e": {"Zr": 1.83, "Se": -1.1, "S": -1.84}, "charges_of_unlike_sites_e": {"Zr1": 1.88, "Zr2": 1.78, "Se1": -1.16, "Se2": -1.14, "Se3": -1.01}, "mean_basin_volumes_Å3": {"Zr": 13.8, "Se": 30.3, "S": 21.8}}, "ground_state": {"method": "r²SCAN", "program": "our DFT code", "energy_above_hull_meV_per_atom": 48, "magnetic_order": "none"}, "run_times": {"this_property": ["Our DFT code, r²SCAN single point with Bader charges (10 atoms, 450 k-points): 16 s on 16 vCPUs (AMD EPYC)."]}}